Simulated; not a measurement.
{"series": "Ions by the loss of CO from MCp(CO)(SMe2), in the gas", "what_changes": "the central atom, M", "about": "These values are gathered from the members' own records, and the series may have further members that aren't given here. A pair of members is compared in the methods that have both. The methods disagree on it if two put it in opposite orders, each by more than any stated margin, and it's otherwise too close to tell if one is within that margin. Signs are counted likewise. A percentage is null where the mean size is within the margin. Agreement between methods doesn't show that they're right.", "quantities": [{"quantity": "the threshold at 0 K of dissociative ionisation, in eV", "methods_and_checks": ["A threshold is the least energy that an electron has to bring for the parts at rest, with no barrier or resonance calculated, and a negative one means that the step gives out energy. Single points in PySCF, in a triple-zeta basis with diffuse functions (quadruple zeta for CCSD(T)), on ωB97X-D3(BJ) structures, with a shared spin–orbit shift and, unless the value is vertical, zero-point energy. A member may never have been made. Each ion has the lowest form that any start reached. Other isomers weren't searched for, and may lie lower. The check that follows covers only the members that are marked as within it. On 16 measured thresholds of dissociative ionisation (of halomethanes, three hydrides and three carbonyls), ωB97M-V is off by a mean of 0.25 eV (2.1%), which passes the limit of 3% that was set beforehand, as do its trends."], "members": [{"member": "e⁻ + MnCp(CO)(SMe2) → MnCp(SMe2)⁺ + CO + 2 e⁻", "note": "In the reference determinant of B2GP-PLYP-D3(BJ), MnCp(CO)(SMe2) is a mixture of spins (⟨S²⟩ is 2.57, against 2.00 for a pure triplet), which makes B2GP-PLYP-D3(BJ) less sure.", "ωB97M-V": 5.81, "PBE0-D3(BJ)": 5.95, "r²SCAN-D4": 6.72, "B2GP-PLYP-D3(BJ)": 5.67}, {"member": "e⁻ + CoCp(CO)(SMe2) → CoCp(SMe2)⁺ + CO + 2 e⁻", "note": "The triplet of CoCp(CO)(SMe2) lies too close to its singlet to be sure of its spin.", "ωB97M-V": 6.85, "PBE0-D3(BJ)": 7.07, "r²SCAN-D4": 7.99, "B2GP-PLYP-D3(BJ)": 8.48}, {"member": "e⁻ + RhCp(CO)(SMe2) → RhCp(SMe2)⁺ + CO + 2 e⁻", "ωB97M-V": 7.92, "PBE0-D3(BJ)": 8.2, "r²SCAN-D4": 8.46, "B2GP-PLYP-D3(BJ)": 8.46}, {"member": "e⁻ + IrCp(CO)(SMe2) → IrCp(SMe2)⁺ + CO + 2 e⁻", "note": "ωB97M-V lies 0.30 eV outside the other functionals' range for this value, so the main value is unsure. In smaller compounds of transition metals where it did so, CCSD(T) usually lay towards the others.", "ωB97M-V": 8.62, "PBE0-D3(BJ)": 8.93, "r²SCAN-D4": 9.08, "B2GP-PLYP-D3(BJ)": 9.07}], "agreement": {"margin": 0.05, "all methods": {"on_each_member's_sign": {"agree": 4, "disagree": 0}, "on_each_pair's_order": {"agree": 5, "disagree": 0, "too_close_to_tell": 1}}, "PBE0-D3(BJ) against ωB97M-V": {"on_each_member's_sign": {"agree": 4, "disagree": 0}, "on_each_pair's_order": {"agree": 6, "disagree": 0}, "mean_difference": 0.238, "mean_absolute_difference_as_percent_of_the_mean_size": 3.3, "mean_absolute_difference_in_changes_between_members_as_percent_of_their_mean_size": 6.0}, "r²SCAN-D4 against ωB97M-V": {"on_each_member's_sign": {"agree": 4, "disagree": 0}, "on_each_pair's_order": {"agree": 6, "disagree": 0}, "mean_difference": 0.763, "mean_absolute_difference_as_percent_of_the_mean_size": 10.4, "mean_absolute_difference_in_changes_between_members_as_percent_of_their_mean_size": 25.4}, "B2GP-PLYP-D3(BJ) against ωB97M-V": {"on_each_member's_sign": {"agree": 4, "disagree": 0}, "on_each_pair's_order": {"agree": 5, "disagree": 0, "too_close_to_tell": 1}, "mean_difference": 0.62, "mean_absolute_difference_as_percent_of_the_mean_size": 9.5, "mean_absolute_difference_in_changes_between_members_as_percent_of_their_mean_size": 56.8}}}, {"quantity": "the threshold at 0 K of dissociative attachment, with the electron on what remains, in eV", "methods_and_checks": ["A threshold is the least energy that an electron has to bring for the parts at rest, with no barrier or resonance calculated, and a negative one means that the step gives out energy. Single points in PySCF, in a triple-zeta basis with diffuse functions (quadruple zeta for CCSD(T)), on ωB97X-D3(BJ) structures, with a shared spin–orbit shift and, unless the value is vertical, zero-point energy. A member may never have been made. Each ion has the lowest form that any start reached. Other isomers weren't searched for, and may lie lower. Thresholds of attachment aren't checked against measurements."], "members": [{"member": "e⁻ + MnCp(CO)(SMe2) → MnCp(SMe2)⁻ (rearranged) + CO", "note": "MnCp(SMe2)⁻ has 1 stretched or broken C–S bond (3.88 Å) and 1 new Mn–C contact at a bonding distance (2.14 Å). So this value isn't comparable with an intact ion's. That form came from a start with a ligand already split, which anions with most other ligands didn't have. In the reference determinant of B2GP-PLYP-D3(BJ), MnCp(CO)(SMe2) is a mixture of spins (⟨S²⟩ is 2.57, against 2.00 for a pure triplet), which makes B2GP-PLYP-D3(BJ) less sure.", "ωB97M-V": -1.89, "PBE0-D3(BJ)": -1.54, "r²SCAN-D4": -0.89, "B2GP-PLYP-D3(BJ)": -1.99}, {"member": "e⁻ + CoCp(CO)(SMe2) → CoCp(SMe2)⁻ (rearranged) + CO", "note": "CoCp(SMe2)⁻ has 1 stretched or broken C–S bond (3.56 Å) and 1 new Co–C contact at a bonding distance (2.03 Å). So this value isn't comparable with an intact ion's. That form came from a start with a ligand already split, which anions with most other ligands didn't have. The methods disagree on the spin of CoCp(SMe2)⁻: the doublet is lower in r²SCAN-D4, by up to 0.39 eV. The relaxed CoCp(SMe2)⁻ is taken as the quartet in every method. ωB97M-V lies 0.40 eV outside the other functionals' range for this value, so the main value is unsure. In smaller compounds of transition metals where it did so, CCSD(T) usually lay towards the others. Its own record has more doubts.", "ωB97M-V": -0.86, "PBE0-D3(BJ)": -0.46, "r²SCAN-D4": 0.32, "B2GP-PLYP-D3(BJ)": 0.81}, {"member": "e⁻ + RhCp(CO)(SMe2) → RhCp(SMe2)⁻ (rearranged) + CO", "note": "RhCp(SMe2)⁻ has 1 stretched or broken C–S bond (2.99 Å) and 1 new Rh–C contact at a bonding distance (2.07 Å). So this value isn't comparable with an intact ion's. That form came from a start with a ligand already split, which anions with most other ligands didn't have. ωB97M-V lies 0.39 eV outside the other functionals' range for this value, so the main value is unsure. In smaller compounds of transition metals where it did so, CCSD(T) usually lay towards the others.", "ωB97M-V": -0.1, "PBE0-D3(BJ)": 0.3, "r²SCAN-D4": 0.32, "B2GP-PLYP-D3(BJ)": 0.45}, {"member": "e⁻ + IrCp(CO)(SMe2) → IrCp(SMe2)⁻ (rearranged) + CO", "note": "IrCp(SMe2)⁻ has 1 stretched or broken C–S bond (2.98 Å) and 1 new Ir–C contact at a bonding distance (2.09 Å). So this value isn't comparable with an intact ion's. That form came from a start with a ligand already split, which anions with most other ligands didn't have. ωB97M-V lies 0.44 eV outside the other functionals' range for this value, so the main value is unsure. In smaller compounds of transition metals where it did so, CCSD(T) usually lay towards the others.", "ωB97M-V": 0.1, "PBE0-D3(BJ)": 0.54, "r²SCAN-D4": 0.56, "B2GP-PLYP-D3(BJ)": 0.56}], "agreement": {"margin": 0.05, "all methods": {"on_each_member's_sign": {"agree": 2, "disagree": 2}, "on_each_pair's_order": {"agree": 4, "disagree": 2}}, "PBE0-D3(BJ) against ωB97M-V": {"on_each_member's_sign": {"agree": 3, "disagree": 1}, "on_each_pair's_order": {"agree": 6, "disagree": 0}, "mean_difference": 0.397, "mean_absolute_difference_as_percent_of_the_mean_size": 53.9, "mean_absolute_difference_in_changes_between_members_as_percent_of_their_mean_size": 4.0}, "r²SCAN-D4 against ωB97M-V": {"on_each_member's_sign": {"agree": 2, "disagree": 2}, "on_each_pair's_order": {"agree": 5, "disagree": 0, "too_close_to_tell": 1}, "mean_difference": 0.765, "mean_absolute_difference_as_percent_of_the_mean_size": 103.7, "mean_absolute_difference_in_changes_between_members_as_percent_of_their_mean_size": 41.9}, "B2GP-PLYP-D3(BJ) against ωB97M-V": {"on_each_member's_sign": {"agree": 2, "disagree": 2}, "on_each_pair's_order": {"agree": 4, "disagree": 2}, "mean_difference": 0.645, "mean_absolute_difference_as_percent_of_the_mean_size": 94.2, "mean_absolute_difference_in_changes_between_members_as_percent_of_their_mean_size": 80.2}}}]}